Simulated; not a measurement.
{"formula": "HgC4N2H4Br2", "space_group": "Imma", "property": "band gap under pressure", "method": {"name": "r²SCAN+rVV10, from cells of slightly less and more volume with the shape and atoms relaxed, at 0 K", "program": "dft", "known_error": "In our tests of r²SCAN on nine mostly stiff crystals without moments, the gap's dE/d ln V was on average 1.0 eV from the measured one and its dE/dP 7 meV per GPa, though a soft crystal's error per GPa can be many times that."}, "notes": ["Its molecules, chains or layers are only weakly bound to one another, so the modulus, and any slope per GPa, is rough.", "The slopes leave out spin–orbit coupling, which can change them.", "The remaining notes are on the crystal's structure and ground state.", "Another structure of this formula may hold other molecules, as an isomer does, and then isn't a form of the same compound.", "The gap in r²SCAN+rVV10 is typically 20 to 30% too narrow, by our tests."], "caution": "The crystal's structure or ground state is in some doubt; see the notes after the results.", "values": {"gap_slope_with_pressure_meV_per_GPa": -206, "gap_slope_with_log_volume_eV": 3.36, "least_direct_gap_slope_with_log_volume_eV": 2.98, "hydrostatic_bulk_modulus_GPa": 16.3}, "structure": {"cell": {"a": 7.326, "b": 7.582, "c": 13.137}, "sites": [["Hg", "4c", 0.25, 0.25, 0.25], ["C", "8i", 0.094, 0.25, 0.5934], ["C", "8i", 0.182, 0.25, 0.4995], ["N", "8i", 0.0898, 0.25, 0.4125], ["H", "8i", 0.1707, 0.25, 0.0078], ["H", "8i", 0.1723, 0.25, 0.6632], ["Br", "8h", 0, 0.0015, 0.1734]], "relaxed_in": "r²SCAN+rVV10", "starting_structure": "a measured one from the Crystallography Open Database"}, "ground_state": {"method": "r²SCAN+rVV10", "program": "dft", "energy_above_hull_meV_per_atom": 300, "band_gap_eV": 2.17, "band_gap_with_spin_orbit_eV": 2.13, "magnetic_order": "none"}, "notes_on_the_results": {"notes": ["With 2% less and more volume (steps of 0.02 in ln V), and the shape and atoms relaxed, the pressure changes by +0.35 and −0.30 GPa, which is a bulk modulus of 16.3 GPa. Each 1% of volume changes a by 0.15%, b by 0.49% and c by 0.36%.", "The r²SCAN+rVV10 gap changes by −70 meV when squeezed and by +65 meV when stretched, so dE/d ln V is 3.36 eV and dE/dP is −205.5 meV per GPa.", "The least direct gap changes by −62 meV when squeezed and by +58 meV when stretched, so its dE/d ln V is 2.98 eV and its dE/dP is −182.7 meV per GPa.", "The remaining notes are on the crystal's structure and ground state.", "Its volume ends 6% smaller than in the measured structure from which it began. The calculation leaves out thermal and zero-point expansion.", "The crystal's relaxation began in space group C2/c with 26 atoms in the primitive cell, and ended within 0.03 Å of the higher symmetry of space group Imma.", "Another structure of this formula, in space group C2/m, lies 50 meV per atom below the crystal."]}, "run_times": {"this_property": ["r²SCAN+rVV10 relaxation in a fixed cell, 9 runs (26 atoms, 5×5×5 k-mesh): from 15 s (1 step) to 30 s (6 steps) on 16 vCPUs (AMD EPYC), summing to 3.2 min.", "r²SCAN+rVV10 single point with band energies, 3 runs (26 atoms, bands at 50 k-points): from 9 s (3×3×3 k-mesh) to 12 s (36 k-points) on 16 vCPUs (AMD EPYC), summing to 31 s.", "Together these used 60 vCPU-minutes."]}}